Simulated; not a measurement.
{"formula": "MgIn2Sn", "space_group": "P4mm", "property": "surface energy and work function", "of": {"face": "(1 0 1)", "terminations": ["In, with Sn at 0.69 Å beneath it as cut", "In, with Mg at 0.84 Å beneath it as cut"]}, "method": {"name": "r²SCAN on a slab", "program": "dft", "known_error": "In our r²SCAN tests, work functions were 0.2 eV too low on average and up to 0.7 (37 faces of 16 crystals), and five elements' mean surface energies within 21% of measurement; compounds' are untested."}, "notes": ["The surface stress is rough: in our test on one face of a metal, it went from 0.8 to 1.9 N/m with the mesh and the thickness.", "The cut breaks 12.4 In–In (3.28 to 3.39 Å), 6.2 In–Sn (3.46 Å), 6.2 Mg–In (3.15 Å), 6.2 Mg–Sn (3.15 Å), 3.1 Mg–Mg (3.28 Å) and 3.1 Sn–Sn (3.28 Å) bonds per nm², for the two new faces together.", "The slab's two sides differ, so its energy and stress are their means, and any pair of numbers is in the order of the terminations.", "The slab is bare and stoichiometric. A learned potential (PET-OMat) chose its cut and starting positions, from which r²SCAN relaxed it, with its middle held. A reconstruction may have been missed, and no other thickness was tried.", "The values leave out spin–orbit coupling.", "The remaining notes are on the crystal's structure and ground state.", "r²SCAN puts grey tin, the reference for Sn, about 0.1 eV per atom too far below white tin, the metal (against the real difference in Mehl et al., arXiv:2010.07168). So a metal's formation energy can be about 0.1 eV too high for each Sn atom, as our fit to measured intermetallics also finds, with a wide scatter. That changes its energy above the hull only where elemental Sn is a competing phase."], "values": {"mean_surface_energy_J_per_m2": 0.46, "work_function_eV": [3.96, 3.94], "mean_tensile_surface_stress_averaged_over_directions_N_per_m": 0.8, "outer_atoms_move_out_from_slab_middle_A": [{"In": -0.12}, {"In": -0.19}]}, "structure": {"cell": {"a": 3.281, "c": 9.302}, "sites": [["Mg", "1a", 0, 0, 0], ["In", "1a", 0, 0, 0.5047], ["In", "1b", 0.5, 0.5, 0.7701], ["Sn", "1b", 0.5, 0.5, 0.2285]], "relaxed_in": "r²SCAN", "starting_structure": "a calculated one from the Alexandria database", "slab": {"atoms": 20, "thickness_A": 15.5, "surface_cell": {"a": 3.28, "b": 9.86, "gamma": 90.0}}}, "ground_state": {"method": "r²SCAN", "program": "dft", "energy_above_hull_meV_per_atom": 90, "magnetic_order": "none"}, "notes_on_the_results": {"notes": ["Another cut of this face gives 0.44 J/m², as the mean of its two sides."]}, "run_times": {"this_property": ["The learned potential PET-OMat, first guess at the structure, which DFT may not use (4 atoms): 10 s on 4 vCPUs (AMD EPYC).", "The learned potential PET-OMat, screening and relaxations of candidate slabs, 3 runs (at most 112 atoms): from 46 s (1 face) to 3.8 min (14 faces) on 16 vCPUs, summing to 5.5 min.", "r²SCAN relaxation in a fixed cell, 2 runs (8 atoms, 121 k-points, cell with vacuum, 4 steps): 14 to 15 s each on 4 vCPUs (Intel Xeon).", "r²SCAN relaxation in a fixed cell, 4 runs (cell with vacuum): from 47 s (20 atoms, 44 k-points, 4 steps) to 3.0 min (40 atoms, 22 k-points, 8 steps) on 16 vCPUs (Intel Xeon), summing to 6.2 min.", "r²SCAN single point, 6 runs: from 18 s (4 atoms, 2,023 k-points) to 68 s (8 atoms, 1,020 k-points) on 4 vCPUs (Intel Xeon), summing to 4.0 min.", "r²SCAN single point, 4 runs (cell with vacuum): from 29 s (20 atoms, 102 k-points) to 52 s (40 atoms, 51 k-points) on 16 vCPUs (AMD EPYC), summing to 2.8 min.", "Together these used 4.2 vCPU-hours.", "These runs were for 6 cuts of its faces together."]}}